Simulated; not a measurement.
{"formula": "MgGeS3", "space_group": "P2_1/c", "property": "refractive index and optical absorption", "method": {"name": "r²SCAN+rVV10 by independent particles, moved to HSE06's gap, without excitons, local fields, phonons or spin–orbit coupling", "program": "dft", "known_error": "In our tests on 54 crystals with direct gaps over 1.2 eV, it missed the refractive index measured below the gap by 3% on average, while Abbe numbers were about a quarter too high, and absorption near the edge was often only half the measured."}, "notes": ["Local fields would lower the index and the absorption most for light polarised perpendicular to its layers. In our tests on four layered semiconductors, that index less the one within the layers was 0.2 to 0.6 too high, so a large birefringence may be half the real one, and a small one many times too small or of the wrong sign.", "The onsets share the error of HSE06's gap. In our tests on 150 semiconductors to which it gave 1 to 4 eV, HSE06 missed the measured gap by 0.3 eV on average, and was up to about 1 eV too narrow in ionic ones.", "The remaining notes are on the crystal's structure and ground state.", "The gap in r²SCAN+rVV10 is typically 20 to 30% too narrow, by our tests."], "values": {"refractive_index_at_long_wavelengths": 2.16, "electronic_permittivity": 4.66, "refractive_index_at_589_nm": 2.24, "refractive_index_at_589_nm_by_polarisation": {"along b": 2.23, "at 25° from c": 2.24, "at 29° from a": 2.27}, "birefringence_at_long_wavelengths": 0.04, "birefringence_at_589_nm": 0.04, "abbe_number": 19, "onset_of_direct_absorption_at_1_per_μm_eV": 3.75, "onset_above_band_gap_eV": 0.19, "onset_of_direct_absorption_at_10_per_μm_eV": 4.19, "direct_absorption_at_589_nm_per_μm": 0, "efficiency_of_an_ideal_solar_cell_0.5_μm_thick_by_direct_absorption_percent": 0.4}, "structure": {"cell": {"a": 8.543, "b": 8.462, "c": 6.748, "beta": 94.49}, "sites": [["Mg", "4e", 0.0215, 0.0746, 0.2241], ["Ge", "4e", 0.304, 0.6955, 0.4908], ["S", "4e", 0.082, 0.664, 0.9496], ["S", "4e", 0.2145, 0.0494, 0.9683], ["S", "4e", 0.4642, 0.751, 0.7555]], "relaxed_in": "r²SCAN+rVV10", "starting_structure": "a calculated one from the Open Quantum Materials Database"}, "ground_state": {"method": "r²SCAN+rVV10", "program": "dft", "energy_above_hull_meV_per_atom": 83, "magnetic_order": "none"}, "notes_on_the_results": {"notes": ["Every transition is moved up by 0.76 eV, which makes the least direct gap 3.56 eV, as in HSE06. That is also its band gap.", "The transition across r²SCAN+rVV10's least direct gap, at Γ, is forbidden or nearly so: its Kane energy 2|p|²/m is under 0.01 eV. The first transition at that point whose mean Kane energy is 1 eV or more lies 0.25 eV higher.", "Some polarisation reaches 1 per μm at 3.70 eV, and at 3.90 eV all of them do, a spread of 0.20 eV. The first polarisation lies perpendicular to the ab plane and the last along b, 90° apart.", "Up to 11 eV, the mean ε₂, smoothed, has a peak of 8.0 at 7.2 eV."]}, "run_times": {"this_property": ["HSE06 single point with band energies (20 atoms, 24 k-points, bands at 5 k-points): 29 s on 32 vCPUs (AMD EPYC).", "r²SCAN+rVV10 single point with independent-particle optics, 2 runs (20 atoms, 40 k-points): 19 s (1 k-point for the optics, 40 empty bands) and 4.5 min (89 empty bands) on 16 vCPUs (AMD EPYC).", "Together these used 93 vCPU-minutes."]}}